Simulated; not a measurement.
{"series": "A free film of monoclinic (P2₁/c) Hf0.5Zr0.5O2 with (-101) faces, 8 layers of cations thick, at its crystal's own lattice, with n × (O replaced by NH) on each face of the cell", "what_changes": "the number n", "about": "These values are gathered from the members' own records, and the series may have further members that aren't given here. A pair of members is compared in the methods that have both. The methods disagree on it if two put it in opposite orders, each by more than any stated margin, and it's otherwise too close to tell if one is within that margin. Signs are counted likewise. A percentage is null where the mean size is within the margin. Agreement between methods doesn't show that they're right.", "quantities": [{"quantity": "the mean surface energy of its two faces, against free NH3 and H2O at 0 K, in J/m²", "methods_and_checks": ["Single points, in VASP unless another code is named, on r²SCAN+rVV10 structures that the learned potential PET-MAD searched, at 0 K with static nuclei. One-shot HSE06 is HSE06's energy and levels on r²SCAN+rVV10's orbitals, without self-consistency. It hasn't been checked against measurements. A search with twice the effort, from another seed, found a lower form, by over 0.02 J/m², in 3 of 34 films with an ending or moved ions that keep their phase. The largest gain was 0.09 J/m², or 8% of their mean surface energy. The records give the forms so found, but a film with no such start may have missed as much."], "members": [{"member": "n = 1", "r²SCAN+rVV10": 2.204, "r²SCAN": 1.988, "PBEsol": 1.852, "LDA": 2.061, "one-shot HSE06": 1.827, "HSE06": 1.822}, {"member": "n = 3", "r²SCAN+rVV10": 3.103, "r²SCAN": 2.924, "PBEsol": 2.635, "LDA": 2.84, "one-shot HSE06": 2.677, "HSE06": 2.673}], "agreement": {"margin": 0.02, "all methods": {"on_each_member's_sign": {"agree": 2, "disagree": 0}, "on_each_pair's_order": {"agree": 1, "disagree": 0}}, "r²SCAN against r²SCAN+rVV10": {"on_each_member's_sign": {"agree": 2, "disagree": 0}, "on_each_pair's_order": {"agree": 1, "disagree": 0}, "mean_difference": -0.198, "mean_absolute_difference_as_percent_of_the_mean_size": 7.4, "mean_absolute_difference_in_changes_between_members_as_percent_of_their_mean_size": 4.1}, "PBEsol against r²SCAN+rVV10": {"on_each_member's_sign": {"agree": 2, "disagree": 0}, "on_each_pair's_order": {"agree": 1, "disagree": 0}, "mean_difference": -0.41, "mean_absolute_difference_as_percent_of_the_mean_size": 15.5, "mean_absolute_difference_in_changes_between_members_as_percent_of_their_mean_size": 12.9}, "LDA against r²SCAN+rVV10": {"on_each_member's_sign": {"agree": 2, "disagree": 0}, "on_each_pair's_order": {"agree": 1, "disagree": 0}, "mean_difference": -0.203, "mean_absolute_difference_as_percent_of_the_mean_size": 7.7, "mean_absolute_difference_in_changes_between_members_as_percent_of_their_mean_size": 13.3}, "one-shot HSE06 against r²SCAN+rVV10": {"on_each_member's_sign": {"agree": 2, "disagree": 0}, "on_each_pair's_order": {"agree": 1, "disagree": 0}, "mean_difference": -0.402, "mean_absolute_difference_as_percent_of_the_mean_size": 15.1, "mean_absolute_difference_in_changes_between_members_as_percent_of_their_mean_size": 5.5}, "HSE06 against r²SCAN+rVV10": {"on_each_member's_sign": {"agree": 2, "disagree": 0}, "on_each_pair's_order": {"agree": 1, "disagree": 0}, "mean_difference": -0.406, "mean_absolute_difference_as_percent_of_the_mean_size": 15.3, "mean_absolute_difference_in_changes_between_members_as_percent_of_their_mean_size": 5.3}}}, {"quantity": "the film's energy over the compound's usual crystal, against free NH3 and H2O at 0 K, in meV per cation", "methods_and_checks": ["Single points, in VASP unless another code is named, on r²SCAN+rVV10 structures that the learned potential PET-MAD searched, at 0 K with static nuclei. One-shot HSE06 is HSE06's energy and levels on r²SCAN+rVV10's orbitals, without self-consistency. It hasn't been checked against measurements. A search with twice the effort, from another seed, found a lower form, by over 0.02 J/m², in 3 of 34 films with an ending or moved ions that keep their phase. The largest gain was 0.09 J/m², or 8% of their mean surface energy. The records give the forms so found, but a film with no such start may have missed as much."], "members": [{"member": "n = 1", "r²SCAN+rVV10": 602.4, "r²SCAN": 543.3, "PBEsol": 506.2, "LDA": 563.4, "one-shot HSE06": 499.4, "HSE06": 498.0}, {"member": "n = 3", "r²SCAN+rVV10": 848.1, "r²SCAN": 799.3, "PBEsol": 720.4, "LDA": 776.4, "one-shot HSE06": 731.7, "HSE06": 730.7}], "agreement": {"margin": 3.0, "all methods": {"on_each_member's_sign": {"agree": 2, "disagree": 0}, "on_each_pair's_order": {"agree": 1, "disagree": 0}}, "r²SCAN against r²SCAN+rVV10": {"on_each_member's_sign": {"agree": 2, "disagree": 0}, "on_each_pair's_order": {"agree": 1, "disagree": 0}, "mean_difference": -54.0, "mean_absolute_difference_as_percent_of_the_mean_size": 7.4, "mean_absolute_difference_in_changes_between_members_as_percent_of_their_mean_size": 4.2}, "PBEsol against r²SCAN+rVV10": {"on_each_member's_sign": {"agree": 2, "disagree": 0}, "on_each_pair's_order": {"agree": 1, "disagree": 0}, "mean_difference": -112.0, "mean_absolute_difference_as_percent_of_the_mean_size": 15.4, "mean_absolute_difference_in_changes_between_members_as_percent_of_their_mean_size": 12.8}, "LDA against r²SCAN+rVV10": {"on_each_member's_sign": {"agree": 2, "disagree": 0}, "on_each_pair's_order": {"agree": 1, "disagree": 0}, "mean_difference": -55.4, "mean_absolute_difference_as_percent_of_the_mean_size": 7.6, "mean_absolute_difference_in_changes_between_members_as_percent_of_their_mean_size": 13.3}, "one-shot HSE06 against r²SCAN+rVV10": {"on_each_member's_sign": {"agree": 2, "disagree": 0}, "on_each_pair's_order": {"agree": 1, "disagree": 0}, "mean_difference": -110.0, "mean_absolute_difference_as_percent_of_the_mean_size": 15.1, "mean_absolute_difference_in_changes_between_members_as_percent_of_their_mean_size": 5.5}, "HSE06 against r²SCAN+rVV10": {"on_each_member's_sign": {"agree": 2, "disagree": 0}, "on_each_pair's_order": {"agree": 1, "disagree": 0}, "mean_difference": -111.0, "mean_absolute_difference_as_percent_of_the_mean_size": 15.3, "mean_absolute_difference_in_changes_between_members_as_percent_of_their_mean_size": 5.3}}}, {"quantity": "the film's gap, in eV", "methods_and_checks": ["Single points, in VASP unless another code is named, on r²SCAN+rVV10 structures that the learned potential PET-MAD searched, at 0 K with static nuclei. One-shot HSE06 is HSE06's energy and levels on r²SCAN+rVV10's orbitals, without self-consistency. The crystals' ionisation energies in HSE06, one-shot or self-consistent, against 9 from photoemission on oxides and GaN: 7% off on average (our mark is 10%), and 3 are too large in size; the changes between them are 71% off (mark 50%), and 24 of 27 go the right way. This missed our marks. A search with twice the effort, from another seed, found a lower form, by over 0.02 J/m², in 3 of 34 films with an ending or moved ions that keep their phase. The largest gain was 0.09 J/m², or 8% of their mean surface energy. The records give the forms so found, but a film with no such start may have missed as much. With hydrogen on the faces, the levels depend on which of several nearly tied arrangements is lowest. In 33 of our first 94 watered films with several forms, those within 0.1 eV of each other differed by over 0.5 eV in the vacuum's step, and by up to 1.9 eV, or 30% of an ionisation energy. One-shot gaps are wider than self-consistent ones by 10% in TiO2, 32% in CeO2, and within 5% of them in our other compounds that had both."], "members": [{"member": "n = 1", "r²SCAN+rVV10": 3.73, "one-shot HSE06": 4.78, "HSE06": 4.7}, {"member": "n = 3", "r²SCAN+rVV10": 3.8, "one-shot HSE06": 4.73, "HSE06": 4.57}], "agreement": {"margin": 0.05, "all methods": {"on_each_member's_sign": {"agree": 2, "disagree": 0}, "on_each_pair's_order": {"agree": 0, "disagree": 1}}, "one-shot HSE06 against r²SCAN+rVV10": {"on_each_member's_sign": {"agree": 2, "disagree": 0}, "on_each_pair's_order": {"agree": 0, "disagree": 0, "too_close_to_tell": 1}, "mean_difference": 0.99, "mean_absolute_difference_as_percent_of_the_mean_size": 26.3, "mean_absolute_difference_in_changes_between_members_as_percent_of_their_mean_size": 171.4}, "HSE06 against r²SCAN+rVV10": {"on_each_member's_sign": {"agree": 2, "disagree": 0}, "on_each_pair's_order": {"agree": 0, "disagree": 1}, "mean_difference": 0.87, "mean_absolute_difference_as_percent_of_the_mean_size": 23.1, "mean_absolute_difference_in_changes_between_members_as_percent_of_their_mean_size": 285.7}}}, {"quantity": "the crystal's ionisation energy through the film's faces, as their mean, in eV", "methods_and_checks": ["Single points, in VASP unless another code is named, on r²SCAN+rVV10 structures that the learned potential PET-MAD searched, at 0 K with static nuclei. One-shot HSE06 is HSE06's energy and levels on r²SCAN+rVV10's orbitals, without self-consistency. The crystals' ionisation energies in HSE06, one-shot or self-consistent, against 9 from photoemission on oxides and GaN: 7% off on average (our mark is 10%), and 3 are too large in size; the changes between them are 71% off (mark 50%), and 24 of 27 go the right way. This missed our marks. A search with twice the effort, from another seed, found a lower form, by over 0.02 J/m², in 3 of 34 films with an ending or moved ions that keep their phase. The largest gain was 0.09 J/m², or 8% of their mean surface energy. The records give the forms so found, but a film with no such start may have missed as much. With hydrogen on the faces, the levels depend on which of several nearly tied arrangements is lowest. In 33 of our first 94 watered films with several forms, those within 0.1 eV of each other differed by over 0.5 eV in the vacuum's step, and by up to 1.9 eV, or 30% of an ionisation energy. One-shot gaps are wider than self-consistent ones by 10% in TiO2, 32% in CeO2, and within 5% of them in our other compounds that had both."], "members": [{"member": "n = 1", "r²SCAN+rVV10": 6.35, "one-shot HSE06": 7.08, "HSE06": 7.03}, {"member": "n = 3", "r²SCAN+rVV10": 5.46, "one-shot HSE06": 6.2, "HSE06": 6.1}], "agreement": {"margin": 0.05, "all methods": {"on_each_member's_sign": {"agree": 2, "disagree": 0}, "on_each_pair's_order": {"agree": 1, "disagree": 0}}, "one-shot HSE06 against r²SCAN+rVV10": {"on_each_member's_sign": {"agree": 2, "disagree": 0}, "on_each_pair's_order": {"agree": 1, "disagree": 0}, "mean_difference": 0.735, "mean_absolute_difference_as_percent_of_the_mean_size": 12.4, "mean_absolute_difference_in_changes_between_members_as_percent_of_their_mean_size": 1.1}, "HSE06 against r²SCAN+rVV10": {"on_each_member's_sign": {"agree": 2, "disagree": 0}, "on_each_pair's_order": {"agree": 1, "disagree": 0}, "mean_difference": 0.66, "mean_absolute_difference_as_percent_of_the_mean_size": 11.2, "mean_absolute_difference_in_changes_between_members_as_percent_of_their_mean_size": 4.5}}}, {"quantity": "the energy of the change from the bare film, against free NH3 and H2O at 0 K, in eV for each (O replaced by NH)", "methods_and_checks": ["Single points, in VASP unless another code is named, on r²SCAN+rVV10 structures that the learned potential PET-MAD searched, at 0 K with static nuclei. One-shot HSE06 is HSE06's energy and levels on r²SCAN+rVV10's orbitals, without self-consistency. It hasn't been checked against measurements. A search with twice the effort, from another seed, found a lower form, by over 0.02 J/m², in 3 of 34 films with an ending or moved ions that keep their phase. The largest gain was 0.09 J/m², or 8% of their mean surface energy. The records give the forms so found, but a film with no such start may have missed as much."], "members": [{"member": "n = 1", "r²SCAN+rVV10": 1.045, "r²SCAN": 1.006, "PBEsol": 0.982, "LDA": 1.056, "one-shot HSE06": 0.902, "HSE06": 0.899}, {"member": "n = 3", "r²SCAN+rVV10": 1.003, "r²SCAN": 1.018, "PBEsol": 0.898, "LDA": 0.92, "one-shot HSE06": 0.92, "HSE06": 0.92}], "agreement": {"margin": 0.03, "all methods": {"on_each_member's_sign": {"agree": 2, "disagree": 0}, "on_each_pair's_order": {"agree": 0, "disagree": 0, "too_close_to_tell": 1}}, "r²SCAN against r²SCAN+rVV10": {"on_each_member's_sign": {"agree": 2, "disagree": 0}, "on_each_pair's_order": {"agree": 0, "disagree": 0, "too_close_to_tell": 1}, "mean_difference": -0.012, "mean_absolute_difference_as_percent_of_the_mean_size": 2.6, "mean_absolute_difference_in_changes_between_members_as_percent_of_their_mean_size": 128.6}, "PBEsol against r²SCAN+rVV10": {"on_each_member's_sign": {"agree": 2, "disagree": 0}, "on_each_pair's_order": {"agree": 1, "disagree": 0}, "mean_difference": -0.084, "mean_absolute_difference_as_percent_of_the_mean_size": 8.2, "mean_absolute_difference_in_changes_between_members_as_percent_of_their_mean_size": 100.0}, "LDA against r²SCAN+rVV10": {"on_each_member's_sign": {"agree": 2, "disagree": 0}, "on_each_pair's_order": {"agree": 1, "disagree": 0}, "mean_difference": -0.036, "mean_absolute_difference_as_percent_of_the_mean_size": 4.6, "mean_absolute_difference_in_changes_between_members_as_percent_of_their_mean_size": 223.8}, "one-shot HSE06 against r²SCAN+rVV10": {"on_each_member's_sign": {"agree": 2, "disagree": 0}, "on_each_pair's_order": {"agree": 0, "disagree": 0, "too_close_to_tell": 1}, "mean_difference": -0.113, "mean_absolute_difference_as_percent_of_the_mean_size": 11.0, "mean_absolute_difference_in_changes_between_members_as_percent_of_their_mean_size": 142.9}, "HSE06 against r²SCAN+rVV10": {"on_each_member's_sign": {"agree": 2, "disagree": 0}, "on_each_pair's_order": {"agree": 0, "disagree": 0, "too_close_to_tell": 1}, "mean_difference": -0.114, "mean_absolute_difference_as_percent_of_the_mean_size": 11.2, "mean_absolute_difference_in_changes_between_members_as_percent_of_their_mean_size": 150.0}}}, {"quantity": "the mean surface stress, in N/m", "methods_and_checks": ["Single points, in VASP unless another code is named, on r²SCAN+rVV10 structures that the learned potential PET-MAD searched, at 0 K with static nuclei. One-shot HSE06 is HSE06's energy and levels on r²SCAN+rVV10's orbitals, without self-consistency. It hasn't been checked against measurements. A search with twice the effort, from another seed, found a lower form, by over 0.02 J/m², in 3 of 34 films with an ending or moved ions that keep their phase. The largest gain was 0.09 J/m², or 8% of their mean surface energy. The records give the forms so found, but a film with no such start may have missed as much."], "members": [{"member": "n = 1", "r²SCAN+rVV10": 1.28}, {"member": "n = 3", "r²SCAN+rVV10": 0.71}]}]}